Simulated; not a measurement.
{"formula": "Ta2AlB", "space_group": "P6_3/mmc", "property": "Bader charges", "method": {"name": "r²SCAN, with Bader's analysis of the density", "program": "our DFT code", "known_error": "In our tests on over 100 crystals, our DFT code's and VASP's mean charges of an element differed by 0.01 e in the median, and by about 0.3 e at most, in perchlorates, where our DFT code's match a calculation with all the electrons."}, "notes": ["A Bader charge is not an oxidation state: in a salt it's usually smaller, and in an alloy it also counts how the atoms share the space.", "Our own script averages the atoms' charges, and gives any maximum of the density on a bond between two like atoms of a non-metal or metalloid to those atoms.", "Electrons between the atoms, as in an electride, count as an atom's unless the density has a maximum there.", "The values leave out spin–orbit coupling."], "values": {"mean_charges_e": {"Ta": 1.01, "Al": -0.25, "B": -1.77}, "mean_basin_volumes_Å3": {"Ta": 15.3, "Al": 17.9, "B": 11.5}}, "structure": {"cell": {"a": 3.161, "c": 13.885}, "sites": [["Ta", "4f", "1/3", "2/3", 0.591], ["Al", "2c", "1/3", "2/3", 0.25], ["B", "2a", 0, 0, 0]], "relaxed_in": "r²SCAN", "starting_structure": "a calculated one from the Open Quantum Materials Database"}, "ground_state": {"method": "r²SCAN", "program": "our DFT code", "energy_above_hull_meV_per_atom": 90, "magnetic_order": "none"}, "run_times": {"this_property": ["Our DFT code, r²SCAN single point with Bader charges (8 atoms, 1,024 k-points): 25 s on 4 vCPUs (AMD EPYC)."]}}